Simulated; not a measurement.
{"formula": "VZn3", "space_group": "P4/mmm", "property": "orbital make-up of the electronic states", "method": {"name": "r²SCAN, with Löwdin's projections of the states", "program": "our DFT code", "known_error": "In our tests on 61 crystals, our DFT code and VASP agreed within 0.05 eV on a centre and 1 point on a share nine times in ten, but another choice of orbitals often changes a share by 10 to 60% of itself, and typically moves a centre by 0.1 eV, or by 0.3 for an early metal's d and 0.7 for a metal's p."}, "notes": ["Our DFT code projects the states on free atoms' orbitals, made orthogonal by Löwdin's method, and our own script averages over energy, so counts and shares are approximate.", "A shell's centre is the mean energy of the middle 80% of its filled states, over all its element's atoms, and its marks are the means around their 10% and 90% points. Its count includes its share of the bonds, so a formally empty shell has one too.", "In our tests against measurement (in arXiv:1505.05245 and arXiv:2007.11150), r²SCAN put the d states of Zn and Cd 1.6 to 3.2 eV too high.", "Energies are from the Fermi level, and states are counted down to −17 eV. A shell may have gaps between its marks, so its centre is a mean and needn't be a level. Weight in a distant band can pull a mark far out, and the centre too.", "Densities of states are of both spins, and are converged to about 5%, except beside narrow peaks and in dips. Those at the Fermi level are averaged over about 0.1 eV, so beside a steep edge they take in its tail.", "The rest of the states lies in shells that aren't named, such as most elements' outer s, or in no orbital, as between the atoms. Most metals' empty p shells aren't projected on, so their neighbours' counts and shares take in part of that weight.", "The remaining notes are on the crystal's structure and ground state.", "r²SCAN can give a metal moments that are too large, or that the real one lacks, and can choose the wrong order."], "structure": {"cell": {"a": 3.876, "c": 3.699}, "sites": [["V", "1a", 0, 0, 0], ["Zn", "1c", 0.5, 0.5, 0], ["Zn", "2e", 0, 0.5, 0.5]], "relaxed_in": "r²SCAN", "starting_structure": "a measured one from the Crystallography Open Database"}, "values": {"filled_shells": {"V 3d": {"electrons_per_atom": 4.4, "centre_eV": -1.36, "lower_mark_eV": -4.2, "upper_mark_eV": -0.4}, "Zn 3d": {"electrons_per_atom": 10.0, "centre_eV": -7.42, "lower_mark_eV": -8.0, "upper_mark_eV": -6.9}}, "states_at_the_fermi_level_per_eV_per_atom": 0.4, "mean_states_per_eV_per_atom_in_ranges_from_the_fermi_level": {"−1.5 to 0 eV": 0.67, "−0.3 to 0 eV": 0.43, "0 to 0.3 eV": 0.36, "0 to 1.5 eV": 0.44}, "shares_at_the_fermi_level_percent": {"V 3d": 67, "Zn 3d": 2, "the rest": 31}, "states_at_the_fermi_level_per_eV_per_atom_of_its_element": {"V 3d": 1.06, "Zn 3d": 0.011}}, "ground_state": {"method": "r²SCAN", "program": "our DFT code", "energy_above_hull_meV_per_atom": 0, "magnetic_order": "antiferromagnetic"}, "notes_on_the_results": {"notes": ["Within 1.5 eV of the Fermi level the density of states, per eV and atom and averaged over about 0.1 eV, is highest (1.08) at −1.05 eV. It stays above half of that from −1.38 to −0.58 eV. Within 1.5 eV of the Fermi level it is lowest (0.28) at +0.40 eV.", "The remaining notes are on the crystal's structure and ground state.", "The crystal's relaxation began in space group Pm-3m with 4 atoms in the primitive cell, and didn't keep that symmetry."]}, "run_times": {"this_property": ["Our DFT code, r²SCAN single point with density of states (8 atoms, 490 k-points, 2,592-point k-mesh for the density of states, spin-polarised): 9 s on 16 vCPUs (AMD EPYC)."]}}